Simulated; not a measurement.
{"formula": "PrAg2Si2", "space_group": "I4/mmm", "property": "Bader charges", "method": {"name": "r²SCAN, with Bader's analysis of the density", "program": "our DFT code", "known_error": "In our tests on ten compounds of lanthanides with 4f in the core, our DFT code's charge on the lanthanide was 0.03 to 0.08 e higher than VASP's, and no other element's differed by more."}, "notes": ["A Bader charge is not an oxidation state: in a salt it's usually smaller, and in an alloy it also counts how the atoms share the space.", "Our own script averages the atoms' charges, and gives any maximum of the density on a bond between two like atoms of a non-metal or metalloid to those atoms.", "Electrons between the atoms, as in an electride, count as an atom's unless the density has a maximum there.", "The remaining notes are on the crystal's structure and ground state.", "Pr is calculated as trivalent, with its 4f electrons held in the core, so their moment and levels are left out. Its PAW file is pslibrary's, regenerated with an added f projector that was set by agreement with VASP."], "values": {"mean_charges_e": {"Pr": 1.57, "Ag": -0.36, "Si": -0.42}, "mean_basin_volumes_Å3": {"Pr": 20.6, "Ag": 19.2, "Si": 18.8}}, "structure": {"cell": {"a": 4.258, "c": 10.658}, "sites": [["Pr", "2a", 0, 0, 0], ["Ag", "4d", 0, 0.5, 0.25], ["Si", "4e", 0, 0, 0.3905]], "relaxed_in": "r²SCAN", "starting_structure": "a measured one from the Crystallography Open Database"}, "ground_state": {"method": "r²SCAN", "program": "our DFT code", "energy_above_hull_meV_per_atom": 0, "magnetic_order_without_4f_moments": "none"}, "run_times": {"this_property": ["Our DFT code, r²SCAN single point with Bader charges (5 atoms, 864 k-points): 12 s on 4 vCPUs (AMD EPYC)."]}}